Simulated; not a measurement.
{"formula": "C14H16N6O4", "space_group": "P2_1", "property": "refractive index and optical absorption", "method": {"name": "r²SCAN+rVV10 by independent particles, moved to HSE06's gap, without excitons, local fields, phonons or spin–orbit coupling", "program": "dft", "known_error": "In our tests on three crystals of molecules or rare-gas atoms the refractive index was 6 to 9% too high, partly because their relaxed cells are denser than the measured ones."}, "notes": ["Local fields, which are strong in a molecule or a molecular ion, would lower the index most along its bonds, and can halve the birefringence, though they hardly changed a carbonate's.", "The onsets rest on HSE06's gap, which is too narrow in such crystals, and leave out excitons, which lower a real edge and so take back much of that error, or reverse it. In our two tests, that gap lay 0.3 and 0.4 eV above the measured edge of absorption.", "Coordinates of k are in the reciprocal axes of the conventional cell.", "The remaining notes are on the crystal's structure and ground state.", "In a crystal of molecules, the gap in r²SCAN+rVV10 was typically 35 to 45% narrower than by G₀W₀ in our tests."], "structure": {"cell": {"a": 4.85, "b": 15.763, "c": 9.988, "beta": 101.41}, "sites": [["C", "2a", 0.0057, 0, 0.2903], ["C", "2a", 0.0882, 0.0339, 0.5684], ["C", "2a", 0.1233, 0.5755, 0.5219], ["C", "2a", 0.1645, 0.559, 0.6614], ["C", "2a", 0.2169, 0.9582, 0.3807], ["C", "2a", 0.2594, 0.9754, 0.5198], ["C", "2a", 0.2992, 0.1009, 0.0307], ["C", "2a", 0.3244, 0.8126, 0.9236], ["C", "2a", 0.3247, 0.3048, 0.8539], ["C", "2a", 0.3847, 0.6076, 0.7576], ["C", "2a", 0.4254, 0.1818, 0.9879], ["C", "2a", 0.4382, 0.239, 0.6599], ["C", "2a", 0.4609, 0.7329, 0.8839], ["C", "2a", 0.4643, 0.3626, 0.9715], ["H", "2a", 0.027, 0.4868, 0.8182], ["H", "2a", 0.1179, 0.0466, 0.677], ["H", "2a", 0.1177, 0.1156, 0.0773], ["H", "2a", 0.1469, 0.7953, 0.9709], ["H", "2a", 0.1408, 0.3359, 0.7918], ["H", "2a", 0.2332, 0.0581, 0.9444], ["H", "2a", 0.2596, 0.6202, 0.4839], ["H", "2a", 0.2274, 0.2582, 0.608], ["H", "2a", 0.3497, 0.9127, 0.342], ["H", "2a", 0.4251, 0.9433, 0.59], ["H", "2a", 0.4371, 0.1717, 0.686], ["H", "2a", 0.3649, 0.2488, 0.1673], ["H", "2a", 0.4008, 0.6663, 0.0634], ["H", "2a", 0.415, 0.7502, 0.4078], ["H", "2a", 0.4291, 0.914, 0.0714], ["H", "2a", 0.4381, 0.1257, 0.2908], ["O", "2a", 0.2146, 0.2294, 0.9002], ["O", "2a", 0.2577, 0.6836, 0.7947], ["O", "2a", 0.4673, 0.7894, 0.2214], ["O", "2a", 0.4879, 0.5578, 0.8742], ["N", "2a", 0.0198, 0.8469, 0.7239], ["N", "2a", 0.1725, 0.335, 0.3591], ["N", "2a", 0.2288, 0.8694, 0.8061], ["N", "2a", 0.2353, 0.3976, 0.0324], ["N", "2a", 0.2859, 0.4613, 0.1032], ["N", "2a", 0.2972, 0.5198, 0.1703]], "relaxed_in": "r²SCAN+rVV10", "starting_structure": "a measured one from the Crystallography Open Database"}, "values": {"refractive_index_at_long_wavelengths": 1.7, "electronic_permittivity": 2.88, "refractive_index_at_589_nm": 1.73, "refractive_index_at_589_nm_by_polarisation": {"at 30° from a": 1.64, "along b": 1.71, "at 41° from c": 1.83}, "birefringence_at_long_wavelengths": 0.178, "birefringence_at_589_nm": 0.195, "abbe_number": 33, "onset_of_direct_absorption_at_1_per_μm_eV": 5.1, "onset_above_band_gap_eV": 0.29, "onset_of_direct_absorption_at_10_per_μm_eV": 5.72, "direct_absorption_at_589_nm_per_μm": 0, "efficiency_of_an_ideal_solar_cell_0.5_μm_thick_by_direct_absorption_percent": 0.0}, "ground_state": {"method": "r²SCAN+rVV10", "program": "dft", "energy_above_hull_meV_per_atom": 363, "magnetic_order": "none"}, "notes_on_the_results": {"notes": ["Every transition is moved up by 0.93 eV, which makes the least direct gap 4.90 eV, as in HSE06. The band gap in HSE06 is 4.81 eV, and without phonons nothing is absorbed between the two.", "The transition across r²SCAN+rVV10's least direct gap, at the zone-boundary point k = (0.5, 0, −0.5), is forbidden or nearly so: its Kane energy 2|p|²/m is under 0.01 eV. The first transition at that point whose mean Kane energy is 1 eV or more lies 0.81 eV higher.", "The polarisations' onsets lie close together: their spread, from where one reaches 1 per μm to where all do, is 0.01 eV.", "Up to 12 eV, the mean ε₂, smoothed by 0.1 eV, has peaks of 4.8 at 6.3 eV, 4.7 at 6.6 eV, 0.71 at 8.0 eV and 0.85 at 8.6 eV."]}, "run_times": {"this_property": ["HSE06 single point with band energies (80 atoms, 8 k-points, bands at 4 k-points): 75 s on 32 vCPUs (Intel Xeon).", "r²SCAN+rVV10 single point with independent-particle optics (80 atoms, 24 k-points, 12-point k-mesh for the optics, 312 bands, k·p interpolation between the k-points): 2.1 min on 16 vCPUs (Intel Xeon).", "r²SCAN+rVV10 single point with independent-particle optics (80 atoms, 24 k-points, 1 k-point for the optics, 118 empty bands): 56 s on 16 vCPUs (AMD EPYC).", "Together these used 89 vCPU-minutes."]}}